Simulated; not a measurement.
{"formula": "CsBr", "space_group": "Pm-3m", "property": "the optical frequencies, with the atoms that move in each", "method": {"name": "lattice dynamics at Γ, starting from the crystal as relaxed in HSEsol", "program": "our DFT code", "run_in": "HSEsol", "as_run": ["Our DFT code calculated the vibrations at Γ by perturbation theory in HSEsol, for the relaxed crystal."], "in_general": "The harmonic frequencies at the zone centre of the primitive cell are calculated in the ground state's own method and magnetic order, for a metal or an insulator. They leave out the longitudinal shift, anharmonicity and the rest of the zone, so they can't show that a crystal is stable. Against 15 or more crystals' measurements, r²SCAN's and HSE06's highest frequency was typically 2 or 3% off, more if soft. Our DFT code gives the force constants, or VASP the forces on displaced atoms, from which our own scripts take them. The scripts impose the crystal's symmetry and the acoustic sum rule, and find the modes."}, "notes": ["Our DFT code calculated the vibrations at Γ by perturbation theory in HSEsol, for the relaxed crystal."], "values": {"lowest_optical_vibration_at_Γ_in_cm⁻¹": 70, "highest_vibration_at_Γ_without_the_longitudinal_shift_in_cm⁻¹": 70}, "structure": {"cell": {"a": 4.249}, "sites": [["Cs", "1a", 0, 0, 0], ["Br", "1b", 0.5, 0.5, 0.5]], "relaxed_in": "HSEsol", "starting_structure": "a measured one from the Crystallography Open Database"}, "notes_on_the_results": {"notes": ["Optical vibrations at Γ in cm⁻¹: 70 (×3). Its kinetic energy is 62% Br and 38% Cs. In a polar crystal these are the transverse frequencies.", "Each element's frequency in cm⁻¹, if one of its atoms moved in every primitive cell, all in step, with the other atoms held, as a root mean square over sites and directions: Cs 43 and Br 55. The root mean square of all the frequencies at Γ, with the three acoustic ones as zero, is 49 cm⁻¹."]}, "run_times": {"this_calculation": ["Our DFT code, HSEsol DFPT Γ-point phonons with their ground state (2 atoms, 108 k-points): 55 s on 16 vCPUs (Intel Xeon)."]}}